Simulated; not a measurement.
{"formula": "AuTcBr6", "space_group": "C2/m", "property": "magnetic ground state among collinear orders", "method": {"name": "r²SCAN+rVV10", "program": "dft", "known_error": "On insulators without a U in our tests, it told rightly whether a magnet has a net moment or is an antiferromagnet in 124 of 135, missed measured ordered moments by 0.4 μB on average, and gave an order to 9 of 22 that really have none. Its competing phases and elements may have used any of our builds. Put on one zero, their energies agreed within 0.13 meV per atom in nine of ten, but about one magnetic run in fifty ended in another state."}, "notes": ["The moments are spins alone, and a site's is that within a sphere whose radius is about 0.4 of its atom's shortest bond. That holds only a third to three quarters of a 4d or 5d ion's spin.", "A label such as Br1 counts that element's sites, in the structure's order.", "The values with spin–orbit coupling rest on a further run, with no atom moved and the spins started along c. All the others leave it out.", "Without a U, the gap in r²SCAN+rVV10 of a compound with moments on an open d shell can be several times too narrow."], "caution": "Some of these results are doubtful; see the notes after them.", "structure": {"cell": {"a": 6.777, "b": 10.919, "c": 7.313, "beta": 122.96}, "sites": [["Au", "2a", 0, 0, 0], ["Tc", "2c", 0, 0, 0.5], ["Br", "4i", 0.4342, 0, 0.7158], ["Br", "8j", -0.0023, 0.1647, 0.253]], "relaxed_in": "r²SCAN+rVV10", "starting_structure": "a calculated one from the Alexandria database"}, "values": {"magnetic_order": "antiferromagnetic", "kind_of_order_is_decided_in_this_method": true, "net_moment_μB_per_formula_unit": 0.0, "site_moments_μB": {"Au": [0.33, -0.33], "Tc": [2.09, -2.09], "Br1": [0.08, -0.08], "Br2": [0.1, -0.1]}, "with_spin_orbit": {"sizes_of_spin_moments_μB": {"Au": 0.32, "Tc": 2.08}}, "without_it_on_the_same_k_points": {"sizes_of_spin_moments_μB": {"Au": 0.33, "Tc": 2.09}}, "list_of_orders": [{"order": "the ground state's order (spins opposed in half of the Tc–Tc pairs at 6.43 Å, none at 6.74 Å and all at 6.77 Å)", "energy_meV_per_magnetic_atom": -72}, {"order": "spins opposed in none of the Tc–Tc pairs at 6.43 Å, all at 6.74 Å and none at 6.77 Å", "energy_meV_per_magnetic_atom": -65}, {"order": "spins opposed in all of the Tc–Tc pairs at 6.43 Å, all at 6.74 Å and none at 6.77 Å", "energy_meV_per_magnetic_atom": -63}, {"order": "spins opposed in all of the Tc–Tc pairs at 6.43 Å, none at 6.74 Å and none at 6.77 Å", "energy_meV_per_magnetic_atom": -15.8}, {"order": "parallel spins", "energy_meV_per_magnetic_atom": 0}]}, "ground_state": {"method": "r²SCAN+rVV10", "program": "dft", "energy_above_hull_meV_per_atom": 43}, "notes_on_the_results": {"notes": ["By their coarse meshes of k-points, the list's energies can be several meV off.", "Spins are opposed in half of the Tc–Tc pairs at 6.43 Å and in none at 6.74 Å. The spins form (1 0 −1) layers 3.1 Å apart, two up and two down. The pairs that Br bridges at over 140° are Au–Br–Tc at 5.69 Å (180°), half opposed.", "This is the lowest state found from 16 collinear starts. The list's distances and energies, per Tc, are from rougher runs with fewer k-points, on the structure relaxed from parallel spins. With the two compared states relaxed and with the full k-points, this state lies 72 meV per Tc below parallel spins. The list leaves out further states, from −64 up. In the list, the state at 0 is a metal.", "In its magnetic order, a distortion shifts atoms by up to 0.01 Å, which is averaged out in the structure that is given."]}}